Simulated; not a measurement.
{"step": "As–H + H₂O → As–OH + H₂", "site": "a dangling bond on As, backed by two Ga and one As", "place": "1.6 Å into the GaAs from interface 2, the lower As-terminated (001) face of GaAs under Al₂O₃", "stack": "Al₂O₃ on As-terminated GaAs(001)", "series": ["a molecule that takes the H off one passivated site (at H108, a dangling bond on As, backed by two Ga and one As) in a stack of Al₂O₃ on As-terminated GaAs(001), by the molecule", "the step X–H + H₂O → X–OH + H₂ (X is the site's own atom), at the dangling bonds in a stack of Al₂O₃ on As-terminated GaAs(001)"], "model": "The clean cell has 242 atoms and is 11.3 × 11.3 Å in the plane. It repeats 19 Å of GaAs and 12 Å of amorphous Al₂O₃, with no vacuum. The cell is a periodic stack of 19 Å of GaAs(001), at its own r²SCAN lattice in the plane, and 12 Å of amorphous Al₂O₃, of about 3.1 g/cm³. The channel's two faces have 12 As–Al and 4 As–H bonds, and 4 As–As between their own atoms. The film has just enough oxygen to close every shell. The learned potentials NEP89 and PET-MAD melted the film and cooled it over about 110 ps, with restraints that kept the faces' chosen bonds, the layers and a small dipole, and kept it from crystallising. It was chosen from several such quenches for a clean gap and a weak field in the channel, in r²SCAN. r²SCAN made and undid 24 defects in it, to let it settle, and relaxed its atoms and its period. A real interface has many local structures, and this is only one model. Its faces' As was allowed to bond to the film's metal but not to O, which sets a large dipole. Eight As atoms there are threefold. In HSE06 the film's bands, and probably its defects' levels with them, lie 1.0 eV lower against the channel than on a cation-terminated (001) face, and the barrier for electrons is 0.4 eV in place of 1.4. Measured barriers are nearer the latter.", "method": "Plane-wave PAW DFT in our DFT code, with waves that fade out about a cutoff of 510 eV and end at 561, the one k-point (¼, ¼, ¼) and 0.01 eV of Gaussian smearing. A model of springs sketched routes for this step, with its possible partners and the sides from which they meet. PET-MAD and another learned potential followed those, and proposed 6 routes. The meta-GGA r²SCAN took a single point at each one's top, and relaxed the ends of each, with all atoms free in a fixed lattice. It ran a climbing-image nudged elastic band of five inner images on 2 of them, and the one with about the lowest top is given, with a preference for the named bonds and for low ends. The screened hybrid HSE06 then relaxed that route's ends and band again. The values in the double range-separated hybrid HISS are single points on HSE06's structures. The values in r²SCAN+rVV10 and the GGA RPBE are single points on r²SCAN's structures. The periodic images of each stage's fitted dipole are removed by this study's own model of layered dielectrics. Every functional's start, top and end were solved with a search for lower electronic states. This is one step at one site of one model, and another mechanism can be lower. The energies have no vibrations, tunnelling or temperature.", "known_errors": "Against 10 measured activation energies of H₂'s reaction with dangling bonds and of the H's loss, with zero-point terms, HSE06 was 0.35 eV off on average (16% of their size). That missed our marks, but beat predicting no change between like cases. The others' mean misses were: HISS 0.36 eV (17%), r²SCAN 0.39 eV (18%). At the Si and Ge of a channel, its barriers counted from H₂ in the gas were on average 0.33 eV too low (21%), and its energies to free an H atom 0.48 eV too high (18%). Some of the measured barriers count from H₂ dissolved in the oxide, which could move that first error by 0.1 eV (6%) either way. Those are all in Si, SiGe, SiC or SiO₂, and no other material's, passivant's or step's energy was checked. In 162 cases drawn at random, a wider search from another seed found a top over 0.1 eV lower in r²SCAN for 11, by up to 1.05 eV (65% of its barrier). In 124 cases, VASP's r²SCAN barrier on the same structures differed by 0.01 eV on average (0.9%).", "notes": ["In HSE06 and r²SCAN the program warned that an end may lie above its minimum, which would make the barrier from it too low.", "In HSE06 the path passes a well of at least 0.58 eV, so it is more than one step, and only one of its tops was climbed.", "In HSE06 the path dips at least 0.31 eV under its start on that side of the top, so the barrier from that dip is higher.", "In r²SCAN the path passes a well of at least 0.73 eV, so it is more than one step, and only one of its tops was climbed.", "In r²SCAN the path dips at least 0.73 eV under its start on that side of the top, so the barrier from that dip is higher.", "In HSE06, HISS, r²SCAN, r²SCAN+rVV10 and RPBE the top is lower with more unpaired spins than the path had, and has that state's energy, without a relaxation of its own."], "conventions": "The reaction energy is the end's less the start's. Each is this route's own local minimum, with the reactants or the products side by side, and their lowest form can lie well under it. Atoms keep their numbers in the clean stack, but for added ones and the site's own H, which follow those, and z runs across the layers. Each near atom is given in one periodic image, so a bond may cross the cell's edge. An IAO charge is an atom's charge in our DFT code's intrinsic atomic orbitals.", "bonds_in_HSE06": {"broken": ["As5–H243", "Al153–O244", "O244–H246"], "formed": ["As5–O244", "Al179–O244", "H243–H246"]}, "barrier_eV": {"HSE06": 2.62, "HISS": 2.79, "r²SCAN": 2.43, "r²SCAN+rVV10": 2.44, "RPBE": 2.34}, "reverse_barrier_eV": {"HSE06": 2.11, "HISS": 2.21, "r²SCAN": 1.98, "r²SCAN+rVV10": 2.0, "RPBE": 2.06}, "reaction_energy_eV": {"HSE06": 0.5, "HISS": 0.57, "r²SCAN": 0.46, "r²SCAN+rVV10": 0.44, "RPBE": 0.28}, "eV over the neutral passivated site alone and H₂O in the gas": {"start": {"HSE06": -0.36, "HISS": -0.5, "r²SCAN": -0.6, "r²SCAN+rVV10": -0.81, "RPBE": 0.36}, "top": {"HSE06": 2.26, "HISS": 2.28, "r²SCAN": 1.83, "r²SCAN+rVV10": 1.63, "RPBE": 2.7}, "end": {"HSE06": 0.15, "HISS": 0.07, "r²SCAN": -0.15, "r²SCAN+rVV10": -0.37, "RPBE": 0.63}}, "agreement_of_the_functionals": {"spread_of_the_barrier": "0.45 eV, or 17% of HSE06's barrier", "all_give_the_reaction_energy_one_sign": true}, "paths": {"HSE06": {"note": "These energies are of the electronic state that the band followed. With the atoms unmoved, the search for lower states lowered the top by 0.17 eV. Only the start, top and end were searched.", "distance_along_it_angstrom": [0.0, 2.03, 4.53, 7.9, 10.29, 13.36, 17.25], "uncorrected_energy_eV": [0.0, 0.27, -0.31, 0.16, 2.79, 1.11, 0.51], "lengths_angstrom": {"As5–H243": [1.51, 1.63, 3.03, 3.15, 3.41, 2.72, 3.43], "As5–O244": [3.6, 3.07, 3.26, 3.03, 2.23, 1.86, 1.92], "Al153–O244": [1.88, 1.82, 1.87, 2.42, 3.47, 3.66, 3.97], "Al179–O244": [4.02, 3.81, 3.89, 2.0, 1.85, 1.92, 2.04], "H243–H246": [2.76, 2.41, 1.49, 1.99, 0.84, 0.75, 0.76], "O244–H246": [1.0, 2.3, 2.47, 2.5, 2.28, 2.67, 3.45]}}, "r²SCAN": {"note": "These energies are of the electronic state that the band followed. With the atoms unmoved, the search for lower states lowered the top by 0.10 eV. Only the start, top and end were searched.", "distance_along_it_angstrom": [0.0, 3.14, 5.16, 9.06, 12.3, 15.33, 19.46], "uncorrected_energy_eV": [0.0, -0.73, -0.72, 0.07, 2.53, 1.14, 0.46], "lengths_angstrom": {"As5–H243": [1.51, 3.02, 3.88, 3.15, 3.46, 2.76, 3.43], "As5–O244": [3.59, 3.44, 3.43, 3.05, 2.29, 1.87, 1.94], "Al153–O244": [1.88, 1.92, 1.96, 1.91, 3.46, 3.71, 4.0], "Al179–O244": [4.01, 3.95, 3.91, 2.72, 1.85, 1.95, 2.05], "H243–H246": [2.77, 1.54, 3.25, 1.6, 0.83, 0.74, 0.76], "O244–H246": [1.02, 2.5, 2.45, 2.44, 2.29, 2.64, 3.47]}}}, "hydrogen's_vibrations_in_r²SCAN": {"moving_atoms_with_all_others_held": ["H243", "H246"], "harmonic_modes_per_cm": {"start": [479, 619, 740, 1175, 2157, 2585], "top": [199, 387, 786, 964, 1036, 2754], "end": [342, 407, 472, 553, 737, 4118]}, "note": "The top's unstable mode needs atoms that are held here, so it isn't among these, and the top's zero-point term keeps a mode too many.", "zero_point_energy_to_add_eV": {"barrier": {"H": -0.101, "D": -0.071}, "reverse_barrier": {"H": -0.031, "D": -0.022}, "reaction_energy": {"H": -0.07, "D": -0.049}}}, "rates": {"about": "Estimates as (kT/h) exp(−barrier/kT), with any zero-point term above, and with no entropy or tunnelling. They are for atoms that already lie as at that end, so the supply of a reactant isn't in them. A barrier under 0.15 eV has none, nor has a path with no top between its ends, or an end that is held or that lies over a dip. The isotope ratio is from the harmonic partition functions of the modes above. An error of 0.1 eV is a factor of 18 at 125 °C, and of 6 at 400 °C.", "reverse at 125 °C": {"log10_per_second": {"HSE06": -13.4, "HISS": -14.7, "r²SCAN": -11.8, "r²SCAN+rVV10": -12.0, "RPBE": -12.8}, "spread_in_decades": 2.9, "rate_over_that_with_D_for_every_moving_H": 1.5}, "reverse at 400 °C": {"log10_per_second": {"HSE06": -2.4, "HISS": -3.2, "r²SCAN": -1.4, "r²SCAN+rVV10": -1.6, "RPBE": -2.0}, "spread_in_decades": 1.8, "rate_over_that_with_D_for_every_moving_H": 1.3}}, "electrons_in_HSE06": {"gap of GaAs, eV": 1.25, "start": {"iao_charges": {"H243": -0.03, "O244": -0.67, "H245": 0.38, "H246": 0.35, "As5": 0.15}}, "top": {"iao_charges": {"H243": 0.1, "O244": -0.74, "H245": 0.38, "H246": -0.09, "As5": 0.17}, "hirshfeld_spins": {"As6": -0.41, "As5": 0.38, "As3": -0.13, "O244": 0.08}, "localised orbitals over the valence edge of GaAs": [{"eV": 0.06, "spin": "down", "filling": 1.0, "largest_shares": {"As6": 0.28, "As3": 0.11, "H107": 0.1, "H243": 0.08}}, {"eV": 0.07, "spin": "up", "filling": 1.0, "largest_shares": {"As5": 0.35, "O244": 0.09, "As4": 0.09}}, {"eV": 1.27, "spin": "down", "filling": 0.0, "largest_shares": {"As5": 0.21, "O244": 0.07, "As4": 0.06, "Ga10": 0.05}}]}, "end": {"iao_charges": {"H243": 0.01, "O244": -0.68, "H245": 0.38, "H246": 0.02, "As5": 0.45}}}, "ends_in_HSE06": {"start": [{"atom": "H243", "bonds_angstrom": {"As5": 1.513}}, {"atom": "O244", "bonds_angstrom": {"H245": 0.976, "H246": 1.004, "Al153": 1.884}, "bond_angles_degrees": [114.9, 118.8, 120.0]}, {"atom": "H245", "bonds_angstrom": {"O244": 0.976}}, {"atom": "H246", "bonds_angstrom": {"O244": 1.004}}, {"atom": "As5", "bonds_angstrom": {"H243": 1.513, "As4": 2.444, "Ga14": 2.532, "Ga13": 2.563}, "bond_angles_degrees": [100.2, 106.7, 108.6, 108.8, 109.6, 120.9]}], "end": [{"atom": "H243", "bonds_angstrom": {"H246": 0.758}}, {"atom": "O244", "bonds_angstrom": {"H245": 0.991, "As5": 1.919, "Al179": 2.036}, "bond_angles_degrees": [102.9, 107.1, 137.9]}, {"atom": "H245", "bonds_angstrom": {"O244": 0.991}}, {"atom": "H246", "bonds_angstrom": {"H243": 0.758}}, {"atom": "As5", "bonds_angstrom": {"O244": 1.919, "As4": 2.447, "Ga13": 2.556, "Ga14": 2.563}, "bond_angles_degrees": [90.2, 104.2, 108.0, 109.6, 116.6, 125.3]}]}, "near_atoms_in_HSE06_angstrom": {"start": {"H246": [-1.42, 0.84, 0.74], "H243": [-2.41, -1.71, 0.38], "As6": [0.64, 1.12, 1.02], "O244": [-2.21, 1.26, 0.29], "H245": [-3.05, 1.21, 0.8], "O202": [-0.56, 1.77, -1.67], "O240": [-0.37, -2.17, -1.4], "Al153": [-2.3, 1.34, -1.59], "O130": [-2.93, -0.34, -1.65], "Al179": [-2.24, -2.1, -1.91], "Ga16": [-0.59, 2.86, 2.34], "As5": [-2.71, -1.96, 1.84], "Al211": [-0.35, -3.79, -0.55], "Ga14": [-0.65, -2.91, 2.97], "O143": [-3.56, 2.74, -1.2], "As21": [-2.14, 1.47, 3.92], "Ga13": [-3.89, 0.11, 2.79], "O198": [-2.03, -4.0, -1.29], "O235": [-4.04, -2.47, -1.52], "Al209": [-4.71, -0.83, -1.8], "Al185": [-3.06, 4.39, -0.78], "Al154": [-5.27, 2.31, -0.91], "As2": [-5.56, 1.03, 1.19], "Al224": [-4.44, -3.99, -0.74], "As4": [-4.4, -3.71, 1.65], "As18": [-5.15, -1.39, 4.25]}, "top, those over 0.1 Å from the start": {"H246": [0.0, 0.0, 0.0], "H243": [-0.55, -0.57, -0.27], "As6": [0.83, 1.41, 1.03], "O244": [-1.78, -1.42, -0.1], "H245": [-2.4, -0.67, -0.28], "O202": [-0.68, 1.9, -1.55], "O240": [-0.13, -2.56, -1.58], "Al153": [-2.39, 1.57, -1.74], "O130": [-3.24, 0.13, -1.34], "Al179": [-2.07, -2.33, -1.69], "Ga16": [-0.79, 2.83, 2.41], "As5": [-2.85, -2.08, 1.74], "Al211": [-0.21, -4.01, -0.55], "Ga14": [-0.85, -2.9, 2.95], "O143": [-3.56, 2.81, -1.09], "As21": [-2.25, 1.38, 3.89], "Ga13": [-3.92, 0.03, 2.62], "O198": [-1.94, -4.14, -1.24], "O235": [-3.96, -2.42, -1.42], "Al209": [-4.7, -0.78, -1.71], "As2": [-5.66, 1.02, 1.18], "Al224": [-4.5, -3.92, -0.66], "As4": [-4.55, -3.81, 1.75]}, "end, those over 0.1 Å from the start": {"H246": [-2.75, 1.36, 0.64], "H243": [-2.03, 1.12, 0.65], "As6": [0.46, 0.89, 0.92], "O244": [-1.78, -1.93, 0.28], "H245": [-1.14, -1.19, 0.42], "O202": [-0.68, 1.86, -1.6], "O240": [-0.25, -2.18, -1.54], "Al153": [-2.36, 1.44, -1.76], "O130": [-2.97, -0.18, -1.52], "Al179": [-2.22, -1.98, -1.71], "Ga16": [-0.66, 2.7, 2.31], "As5": [-2.74, -1.98, 1.94], "Al211": [-0.4, -3.67, -0.55], "Ga14": [-0.67, -2.98, 3.1], "Ga13": [-3.93, 0.16, 2.65], "O235": [-4.02, -2.38, -1.42], "As2": [-5.66, 1.0, 1.15], "Al224": [-4.35, -3.97, -0.77], "As18": [-5.1, -1.44, 4.17]}}, "other_routes_in_r²SCAN": ["Its top lies 1.39 eV under the given one's, and in it As3–H107 also breaks and As6–H107 also forms."], "run_times": ["r²SCAN relaxation in our DFT code (242 atoms): 146 s on 16 vCPUs (AMD EPYC).", "r²SCAN single point with a search for lower states in our DFT code, 5 runs (242 to 245 atoms): 100 to 1,363 s each on 32 vCPUs (AMD EPYC, AMD EPYC 9755, Intel Xeon).", "sketches of the reaction's routes from a model of springs: 3 s on 2 vCPUs (Intel Xeon).", "searches for saddles and their ends with a learned potential, and not DFT (245 atoms): 89 s on one shared H100.", "r²SCAN single point in our DFT code, 6 runs (245 atoms): 68 to 163 s each on 16 vCPUs (AMD EPYC, Intel Xeon).", "r²SCAN relaxation of a reaction's end in our DFT code, 14 runs (245 atoms): 152 to 405 s each on 16 vCPUs (AMD EPYC, Intel Xeon, Intel Xeon 6975P-C).", "search of the reaction's routes with the learned potential PET-MAD (245 atoms): 745 s on 16 vCPUs (AMD EPYC).", "r²SCAN elastic band in our DFT code, 2 runs (245 atoms): 1,899 to 4,967 s each on 32 vCPUs (AMD EPYC).", "HSE06 relaxation in our DFT code (242 atoms): 32 s on one H200.", "HSE06 single point with a search for lower states in our DFT code (242 atoms): 48 s on one H200.", "HSE06 relaxation of a reaction's end in our DFT code, 2 runs (245 atoms): 263 to 369 s each on 32 vCPUs (AMD EPYC).", "HSE06 elastic band in our DFT code (245 atoms): 309 s on one H100.", "HSE06 single point with a search for lower states in our DFT code, 4 runs (245 atoms): 48 to 83 s each on one H100.", "HISS single point with a search for lower states in our DFT code, 4 runs (245 atoms): 62 to 87 s each on one H100.", "HISS single point with a search for lower states in our DFT code (242 atoms): 74 s on one H200.", "RPBE single point with a search for lower states in our DFT code, 5 runs (242 to 245 atoms): 111 to 637 s each on 32 vCPUs (AMD EPYC, AMD EPYC 9755, Intel Xeon).", "r²SCAN+rVV10 single point with a search for lower states in our DFT code, 5 runs (242 to 245 atoms): 124 to 683 s each on 32 vCPUs (AMD EPYC, AMD EPYC 9755, Intel Xeon).", "r²SCAN displacements of hydrogen in our DFT code, 3 runs (245 atoms): 415 to 940 s each on 16 vCPUs (AMD EPYC, AMD EPYC 9755, Intel Xeon 6975P-C)."]}